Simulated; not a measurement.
{"formula": "Y2BiFeO7", "space_group": "Imma", "property": "Bader charges", "method": {"name": "r²SCAN+U (U = 2.5 eV on Fe), with Bader's analysis of the density", "program": "our DFT code", "known_error": "In our tests on over 100 crystals, our DFT code's and VASP's mean charges of an element differed by 0.01 e in the median, and by about 0.3 e at most, in perchlorates, where our DFT code's match a calculation with all the electrons."}, "notes": ["Sites are numbered by element in the order of the structure's list, and are given only where an element's atoms differ by 0.05 e or more.", "A Bader charge is not an oxidation state: in a salt it's usually smaller, and in an alloy it also counts how the atoms share the space.", "Our own script averages the atoms' charges, and gives any maximum of the density on a bond between two like atoms of a non-metal or metalloid to those atoms.", "The values leave out spin–orbit coupling.", "The remaining notes are on the crystal's structure and ground state.", "In our tests on oxides, the gap in r²SCAN with a U missed measured ones by 0.5 eV on average, and was about as often too wide as too narrow.", "r²SCAN+U can choose the wrong magnetic order, or give one to a crystal that really has none."], "structure": {"cell": {"a": 7.291, "b": 7.432, "c": 10.373}, "sites": [["Y", "4a", 0, 0, 0], ["Y", "4c", 0.25, 0.25, 0.25], ["Bi", "4b", 0, 0, 0.5], ["Fe", "4d", 0.25, 0.25, 0.75], ["O", "4e", 0, 0.25, 0.1243], ["O", "4e", 0, 0.25, 0.4034], ["O", "4e", 0, 0.25, 0.8293], ["O", "16j", 0.2165, 0.0379, 0.6265]], "relaxed_in": "r²SCAN+U (U = 2.5 eV on Fe)", "starting_structure": "a guess, made by putting other elements into another crystal's structure, and relaxing or resizing it with learned potentials"}, "values": {"mean_charges_e": {"Y": 2.28, "Bi": 2.6, "Fe": 1.95, "O": -1.3}, "charges_of_unlike_sites_e": {"O1": -1.46, "O2": -1.28, "O3": -1.31, "O4": -1.27}, "mean_basin_volumes_Å3": {"Y": 12.5, "Bi": 12.6, "Fe": 7.9, "O": 13.6}}, "ground_state": {"method": "r²SCAN+U", "program": "our DFT code", "energy_above_hull_meV_per_atom": 20, "magnetic_order": "antiferromagnetic"}, "run_times": {"this_property": ["Our DFT code, r²SCAN+U single point with Bader charges (22 atoms, 5×5×5 k-mesh, spin-polarised): 51 s on 16 vCPUs (AMD EPYC)."]}}